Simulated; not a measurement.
{"formula": "ScRh3Sn2", "space_group": "P-3m1", "property": "Mössbauer parameters", "of": {"nucleus": "119Sn"}, "method": {"name": "r²SCAN", "program": "dft", "known_error": "In our tests its isomer shifts missed 27 measured ones by 0.12 mm/s on average, and its splittings were typically a quarter off, and too large for tin(II)."}, "notes": ["The parameters are for atoms at rest. Velocities are for the γ ray of 23.87 keV. The splitting has the sign of eQVzz, for the excited level's tabulated quadrupole moment Q of −132 mb (Stone, IAEA, INDC(NDS)-0833, 2021).", "The isomer shift is against CaSnO₃ or SnO₂, from the density at the nucleus by a straight line that is fitted to the measured shifts of 27 sites. How well it ranks similar crystals hasn't been tested.", "Spin–orbit coupling is left out, which can move the gradients at and beside Sn. In our tests it moved some heavy elements' by next to nothing, and Bi's in Bi₂Se₃ by over half."], "values": {"sites": {"Sn": {"isomer_shift_mm_per_s": 1.36, "quadrupole_splitting_mm_per_s": -0.53, "Vzz_1e21_V_per_m2": 6.34, "asymmetry": 0, "Vzz_axis": "along c (towards a neighbouring Rh)"}}}, "structure": {"cell": {"a": 4.563, "c": 5.559}, "sites": [["Sc", "1a", 0, 0, 0], ["Rh", "1b", 0, 0, 0.5], ["Rh", "2d", "1/3", "2/3", 0.2143], ["Sn", "2d", "1/3", "2/3", 0.6976]], "relaxed_in": "r²SCAN", "starting_structure": "a calculated one from the Alexandria database"}, "ground_state": {"method": "r²SCAN", "program": "dft", "energy_above_hull_meV_per_atom": 60, "magnetic_order": "none"}, "notes_on_the_results": {"notes": ["By Löwdin's projections, Sn's valence shell holds 1.29 s and 2.83 p electrons, of which the p orbital along the axis of Vzz holds 0.89 electrons, and the two across it 0.97 each on average. These counts move charge from anions to cations, so they compare only between sites with like neighbours, and to about 0.03 electron. In our tests an imbalance of under 0.2 electron followed the gradient poorly. In a few test crystals an s electron was worth about +3.6 mm/s of shift, and a p electron −0.4."]}, "run_times": {"this_property": ["r²SCAN single point with electric field gradients (6 atoms, 3,888 k-points): 14 s on 16 vCPUs (AMD EPYC).", "r²SCAN single point with electric field gradients (6 atoms, 2,304 k-points): 19 s on 4 vCPUs (AMD EPYC).", "r²SCAN single point (6 atoms, 972 k-points): 16 s on 4 vCPUs (AMD EPYC).", "Together these used 6.1 vCPU-minutes."]}}